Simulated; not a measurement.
{"formula": "AgHgRhF6", "space_group": "P-31c", "property": "Bader charges", "method": {"name": "r²SCAN, with Bader's analysis of the density", "program": "our DFT code", "known_error": "In our tests on over 100 crystals, our DFT code's and VASP's mean charges of an element differed by 0.01 e in the median, and by about 0.3 e at most, in perchlorates, where our DFT code's match a calculation with all the electrons."}, "notes": ["A Bader charge is not an oxidation state: in a salt it's usually smaller, and in an alloy it also counts how the atoms share the space.", "Our own script averages the atoms' charges, and gives any maximum of the density on a bond between two like atoms of a non-metal or metalloid to those atoms.", "The values leave out spin–orbit coupling.", "The remaining notes are on the crystal's structure and ground state.", "r²SCAN puts Cu's and Ag's filled d levels too high, so such a compound's gap is typically 1 to 2 eV too narrow, and can close."], "values": {"mean_charges_e": {"Ag": 0.86, "Hg": 1.31, "Rh": 1.67, "F": -0.64}, "mean_basin_volumes_Å3": {"Ag": 20.1, "Hg": 19.8, "Rh": 12.1, "F": 13.4}}, "structure": {"cell": {"a": 5.876, "c": 8.866}, "sites": [["Ag", "2b", 0, 0, 0], ["Hg", "2c", "1/3", "2/3", 0.25], ["Rh", "2d", "2/3", "1/3", 0.25], ["F", "12i", 0.0448, 0.3821, 0.6326]], "relaxed_in": "r²SCAN", "starting_structure": "a calculated one from the Alexandria database"}, "ground_state": {"method": "r²SCAN", "program": "our DFT code", "energy_above_hull_meV_per_atom": 15, "magnetic_order": "none"}, "run_times": {"this_property": ["Our DFT code, r²SCAN single point with Bader charges (18 atoms, 245 k-points): 32 s on 4 vCPUs (Intel Xeon)."]}}